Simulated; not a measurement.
{"formula": "Rb2AuSb", "space_group": "Cmcm", "property": "orbital make-up of the electronic states", "method": {"name": "r²SCAN+rVV10, with Löwdin's projections of the states", "program": "our DFT code", "known_error": "In our tests on 61 crystals, our DFT code and VASP agreed within 0.05 eV on a centre and 1 point on a share nine times in ten, but another choice of orbitals often changes a share by 10 to 60% of itself, and typically moves a centre by 0.1 eV, or by 0.3 for an early metal's d and 0.7 for a metal's p."}, "notes": ["Our DFT code projects the states on free atoms' orbitals, made orthogonal by Löwdin's method, and our own script averages over energy, so counts and shares are approximate.", "A shell's centre is the mean energy of the middle 80% of its filled states, over all its element's atoms, and its marks are the means around their 10% and 90% points. Its count includes its share of the bonds, so a formally empty shell has one too.", "Energies are from the valence-band top, and states are counted down to −12 eV, or −17 for Rb 4p, Sb 5s and Sb 5p. A shell may have gaps between its marks, so its centre is a mean and needn't be a level. Weight in a distant band can pull a mark far out, and the centre too.", "The shares of the highest filled and the lowest empty state are means over any states that are degenerate with them. Those within 0.3 eV can differ, since a flatter band nearby can outweigh that state.", "These states are calculated without spin–orbit coupling, which would split Au 5d, Rb 4p and Sb 5p.", "The remaining notes are on the crystal's structure and ground state.", "The gap in r²SCAN+rVV10 is typically 20 to 30% too narrow, by our tests."], "caution": "Some of these results are doubtful; see the notes after them.", "values": {"filled_shells": {"Rb 4p": {"electrons_per_atom": 6.0, "centre_eV": -12.14, "lower_mark_eV": -12.4, "upper_mark_eV": -11.9}, "Au 5d": {"electrons_per_atom": 9.8, "centre_eV": -3.66, "lower_mark_eV": -4.4, "upper_mark_eV": -2.9}, "Sb 5s": {"electrons_per_atom": 1.7, "centre_eV": -8.44, "lower_mark_eV": -9.2, "upper_mark_eV": -4.7}, "Sb 5p": {"electrons_per_atom": 4.4, "centre_eV": -1.37, "lower_mark_eV": -4.2, "upper_mark_eV": -0.2}}, "shares_within_0.3_eV_of_the_valence_band_top_percent": {"Sb 5p": 75, "Au 5d": 11, "the rest": 14}, "shares_within_0.3_eV_of_the_conduction_band_bottom_percent": {"Sb 5p": 9, "Sb 5s": 1, "Au 5d": 1, "the rest": 90}, "shares_of_the_highest_filled_state_percent": {"Sb 5p": 75, "Au 5d": 12, "the rest": 14}, "shares_of_the_lowest_empty_state_percent": {"Sb 5p": 3, "the rest": 97}}, "structure": {"cell": {"a": 10.894, "b": 7.925, "c": 6.774}, "sites": [["Rb", "8g", 0.1677, 0.3284, 0.25], ["Au", "4a", 0, 0, 0], ["Sb", "4c", 0, 0.742, 0.25]], "relaxed_in": "r²SCAN+rVV10", "starting_structure": "a calculated one, made by putting other elements into a structure from the Materials Project or the Crystallography Open Database and relaxing it with the learned potential PET-OMat"}, "ground_state": {"method": "r²SCAN+rVV10", "program": "our DFT code", "energy_above_hull_meV_per_atom": 0, "magnetic_order": "none"}, "notes_on_the_results": {"notes": ["The highest energy at which Rb 4p holds most of the states is −11.84 eV, and the next band begins 2.40 eV above that.", "The rest of the states lies in shells that aren't named, such as most elements' outer s, or in no orbital, as between the atoms. At the conduction-band bottom it is so large that the named shells are a poor description. Most metals' empty p shells aren't projected on, so their neighbours' counts and shares take in part of that weight."]}, "run_times": {"this_property": ["Our DFT code, r²SCAN+rVV10 single point with density of states (8 atoms, 4×4×4 k-mesh, 648-point k-mesh for the density of states): 19 s on 16 vCPUs (Intel Xeon)."]}}